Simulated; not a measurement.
{"formula": "Y2RhPt3Ga4", "space_group": "P-4m2", "property": "optical response and colour of a metal", "method": {"name": "r²SCAN", "program": "dft", "known_error": "In our tests on 21 metals, its reflectance near 633 nm missed the measured one by 4 percentage points in the median, but by 19 to 28 in copper, TiN and AuAl₂, and in an earlier test by 38 in VN."}, "notes": ["The spectrum is that of independent particles, without local fields or spin–orbit coupling. The free electrons' damping isn't calculated, but taken as 0.1 eV. The transitions between bands are smeared by 0.1 eV, and their lifetimes, which would smooth peaks and dips, are left out.", "A reflectance is a flat surface's at normal incidence, and the colour is that of its mirror reflection in daylight. They and ε are means over polarisations. The film is free-standing and has that mean ε, and the sunlight is AM1.5G. The sphere is far smaller than the wavelength, and a value for a range is a mean over photon energy.", "The lowest plasmon is taken as the first energy at which ε₁ rises through zero with an ε₂ under 2, or under 5 if that zero is sharp. The strongest peak of energy loss can lie far higher. Over 8 eV ε₁ often grazes zero, so the plasmon can be many eV wide, and another zero could have counted. Its energy hasn't been tested against measurement."], "structure": {"cell": {"a": 4.163, "c": 10.476}, "sites": [["Y", "2g", 0, 0.5, 0.2459], ["Rh", "1a", 0, 0, 0], ["Pt", "1b", 0.5, 0.5, 0], ["Pt", "2g", 0, 0.5, 0.6378], ["Ga", "1c", 0.5, 0.5, 0.5], ["Ga", "1d", 0, 0, 0.5], ["Ga", "2g", 0, 0.5, 0.8713]], "relaxed_in": "r²SCAN", "starting_structure": "a calculated one from the Alexandria database"}, "values": {"unscreened_plasma_energy_of_free_electrons_eV": 4.48, "least_unscreened_plasma_energy_over_polarisations_eV": 3.76, "polarisation_of_plasmon_and_onset": "across c", "lowest_plasmon_eV": 14.36, "interband_onset_eV": null, "reflectance_percent": {"450 nm": 49, "550 nm": 53, "633 nm": 55, "650 nm": 55}, "permittivity_at_633_nm": {"ε1": -2.9, "ε2": 15}, "interband_ε2": {"0.5 eV": 63, "0.75 eV": 51, "1 eV": 38, "1.25 eV": 27, "1.5 eV": 18, "2 eV": 15, "3 eV": 8.6, "5 eV": 6.5}, "plasmonic_quality_−ε1/ε2_at_633_nm": 0.2, "colour_CIELAB": {"L*": 78, "a*": 1, "b*": 5, "C*": 5}, "sunlight_absorbed_by_an_opaque_piece_percent": 39, "daylight_through_a_10_nm_film_percent": 31, "width_of_hyperbolic_range_eV": 0.0, "absorption_of_a_small_sphere_in_water_um2_per_um3": {"400 to 700 nm": 22, "700 to 1350 nm": 5.6}, "mean_interband_ε2_from_800_to_2500_nm": 38}, "ground_state": {"method": "r²SCAN", "program": "dft", "energy_above_hull_meV_per_atom": 11, "magnetic_order": "none"}, "notes_on_the_results": {"notes": ["The free electrons' plasma energy is 4.48 eV (4.8 across c and 3.8 along c). The plasmon is given for light polarised across c, where the crystal conducts best. That polarisation's ε₁ first rises through zero at 3.33 eV, but with an ε₂ of 9.1 that is too damped to count as a plasmon. The lowest zero that is sharp, or has little loss, is the plasmon at 14.36 eV.", "Up to 8 eV, the mean ε₂ of the transitions between bands has a local peak of 11 at 3.6 eV. For light polarised across c, the ε₂ of the transitions between bands is already over 1 at 0.3 eV, the lowest energy that is looked at, so no onset is given. A clear window, in which it stays under 1 just above the plasmon, is looked for only where the plasmon lies under 5 eV.", "At 633 nm, depending on the polarisation, it reflects 52% across c and 61% along c, a contrast of 9 points.", "The absorption of a small sphere of it in water has no strong, clear peak between 0.5 and 5 eV, but rises to 63 μm² per μm³ by 5 eV. The sphere's plasmon needs ε₁ near −3.5 and a small ε₂.", "From 4.71 eV to 6.32 eV, ε₁ is negative for one polarisation and positive for another, and that is the widest of several such stretches. But to count as hyperbolic it has to be larger in size than ε₂ in both, and no such range is 0.05 eV wide. Within that stretch it comes nearest at 5.48 eV, where ε is 1.5 + 6.1i across c and −2.5 + 6.9i along c."]}, "run_times": {"this_property": ["r²SCAN single point with independent-particle optics (10 atoms, 384 k-points, 192-point k-mesh for the optics, 160 bands, k·p interpolation between the k-points): 1.9 min on 4 vCPUs (AMD EPYC)."]}}